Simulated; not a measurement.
{"formula": "K2Te", "space_group": "Fm-3m", "property": "relaxed structure and ground state", "method": {"name": "optB86b-vdW", "program": "VASP 6.6.1", "in_general": "The crystal is relaxed with density functional theory in VASP, a plane-wave PAW code, using optB86b-vdW, a nonlocal van der Waals functional, with spin. DFT starts from a learned potential's guess (PET-MAD or PET-OMat) where that lies near the starting structure, and from the starting structure too where the guess goes far. A few collinear magnetic orders are tried wherever a moment survives, and the relaxation keeps the starting symmetry unless such an order lowers it. All this is at 0 K, for perfectly ordered crystals, without zero-point energy, spin–orbit coupling or a Hubbard U. VASP gives the energies, forces and stresses, and our own optimiser moves the atoms and the cell, with the stress corrected for the finite cutoff.", "caveats": ["Spin–orbit coupling, which is left out, may narrow this gap. In our tests on 257 tellurides, pooled over methods from PBE and r²SCAN to hybrids and G₀W₀, it took 0.2 eV off the gap in the median, and up to 0.6."]}, "structure": {"cell": {"a": 8.112}, "sites": [["K", "8c", 0.25, 0.25, 0.25], ["Te", "4a", 0, 0, 0]], "relaxed_in": "optB86b-vdW", "starting_structure": "a measured one from the Crystallography Open Database", "before_relaxation": {"space_group": "Fm-3m", "cell": {"a": 8.152}, "sites": [["K", "8c", 0.25, 0.25, 0.25], ["Te", "4a", 0, 0, 0]]}}, "values": {"volume_Å3_per_atom": 44.48, "density_g_per_cm3": 2.56, "formation_energy_eV_per_atom": -1.056, "band_gap_eV": 2.14, "least_direct_gap_eV": 2.21, "magnetic_order": "none"}, "measured": ["Measured at an unlisted temperature: a = 8.152 Å (Zintl et al., Zeitschrift für Elektrochemie und angewandte physikalische Chemie 40, 588, 1934; COD 1011377). Cells that old were often given in kX units, and so may be 0.2% too short. The relaxed volume is 1.5% smaller."], "notes_on_the_results": {"notes": ["Relaxed K₂Te: space group Fm-3m, 3 atoms in the primitive cell, 44.48 Å³ per atom, 2.56 g/cm³", "Neighbours: K has 4 Te at 3.51 Å [KTe₄ tetrahedron]. Te has 8 K at 3.51 Å [TeK₈ cube].", "Formation energy: −1.056 eV per atom, from bcc K (space group Im-3m) and trigonal Te (space group P3_121).", "Magnetism: no moments survive from a start with parallel spins.", "Band gap (optB86b-vdW): 2.14 eV, indirect, from L to Γ. The least direct gap is 2.21 eV, at Γ. Spin–orbit coupling, which is left out, may narrow this gap. In our tests on 257 tellurides, pooled over methods from PBE and r²SCAN to hybrids and G₀W₀, it took 0.2 eV off the gap in the median, and up to 0.6."]}, "run_times": {"this_calculation": ["VASP, optB86b-vdW single point (3 atoms, 4×4×4 k-mesh, spin-polarised, light settings): 34 s on 16 vCPUs (AMD EPYC).", "The learned potential PET-OMat, finite-difference Hessian to precondition DFT's relaxation, 2 runs (3 atoms): 8 to 13 s each on 4 vCPUs (AMD EPYC).", "VASP, optB86b-vdW relaxation, 2 runs (3 atoms, 3 steps): 44 s (6×6×6 k-mesh) and 49 s (4×4×4 k-mesh) on 16 vCPUs (AMD EPYC).", "VASP, optB86b-vdW single point with band energies (3 atoms, 4×4×4 k-mesh, bands at 44 k-points): 30 s on 16 vCPUs (AMD EPYC).", "Together these used 43 vCPU-minutes."]}}